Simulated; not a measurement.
{"formula": "Sc3Pd7", "space_group": "C2/m", "property": "electric field gradients and quadrupole couplings", "method": {"name": "r²SCAN", "program": "our DFT code", "known_error": "In our tests on 74 crystals, 83 quadrupole couplings of various elements lay typically 10% from the measured ones, and within 25% four times in five, though small ones can be far off."}, "notes": ["The gradients are for atoms at rest. Vzz is the tensor's principal value of largest size. A coupling is the size of eQVzz/h, for the isotope's tabulated quadrupole moment Q (Stone, IAEA, INDC(NDS)-0833, 2021). A site's number counts its element's sites in the structure's order.", "At Pd1, Pd2, Pd3 and Pd4, a coarser mesh of k-points may change the gradient by up to a quarter, or by 0.04 × 10²¹ V/m² where it is small."], "caution": "Some of these results are doubtful; see the notes after them.", "values": {"sites": {"Sc1": {"Vzz_1e21_V_per_m2": -0.81, "asymmetry": 0.57, "Vzz_axis": "towards a neighbouring Pd", "isotope": "45Sc", "quadrupole_coupling_size_MHz": 4.33, "highest_NQR_line_MHz": 0.898}, "Sc2": {"Vzz_1e21_V_per_m2": 1.23, "asymmetry": 0.13, "Vzz_axis": "at 62° to its shortest bond (to Pd)", "isotope": "45Sc", "quadrupole_coupling_size_MHz": 6.52, "highest_NQR_line_MHz": 1.39}, "Pd1": {"Vzz_1e21_V_per_m2": -11.1, "asymmetry": 0.48, "isotope": "105Pd", "quadrupole_coupling_size_MHz": 177, "highest_NQR_line_MHz": 51.0}, "Pd2": {"Vzz_1e21_V_per_m2": 8.88, "asymmetry": 0.02, "isotope": "105Pd", "quadrupole_coupling_size_MHz": 142, "highest_NQR_line_MHz": 42.5}, "Pd3": {"Vzz_1e21_V_per_m2": -8.99, "asymmetry": 0.39, "isotope": "105Pd", "quadrupole_coupling_size_MHz": 143, "highest_NQR_line_MHz": 41.8}, "Pd4": {"Vzz_1e21_V_per_m2": -10.3, "asymmetry": 0.32, "isotope": "105Pd", "quadrupole_coupling_size_MHz": 165, "highest_NQR_line_MHz": 48.4}}}, "structure": {"cell": {"a": 14.621, "b": 4.038, "c": 5.607, "beta": 104}, "sites": [["Sc", "2a", 0, 0, 0], ["Sc", "4i", 0.1886, 0, 0.6299], ["Pd", "2c", 0, 0, 0.5], ["Pd", "4i", 0.2029, 0, 0.1257], ["Pd", "4i", 0.3955, 0, 0.6792], ["Pd", "4i", 0.4033, 0, 0.1846]], "relaxed_in": "r²SCAN", "starting_structure": "a calculated one from the Alexandria database"}, "ground_state": {"method": "r²SCAN", "program": "our DFT code", "energy_above_hull_meV_per_atom": 0, "magnetic_order": "none"}, "notes_on_the_results": {"notes": ["The gradient at Pd1, Pd2, Pd3 and Pd4 is what is left of large parts that cancel. In our repeats of gradients over 0.3 × 10²¹ V/m² that passed our other checks, our DFT code's and VASP's sizes differed by over a quarter at 3 of 36 sites of Pd and 12 of 55 of Pt."]}, "run_times": {"this_property": ["Our DFT code, r²SCAN single point with electric field gradients, 2 runs (10 atoms): 21 s (1,296 k-points) and 47 s (2,646 k-points) on 16 vCPUs (AMD EPYC)."]}}